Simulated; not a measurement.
{"formula": "FrLiZnPo2", "space_group": "I-4m2", "property": "refractive index and optical absorption", "method": {"name": "r²SCAN+rVV10 by independent particles, moved to HSE06's gap, without excitons, local fields, phonons or spin–orbit coupling", "program": "dft", "known_error": "In our test on PbTe, whose gap spin–orbit coupling nearly closes, this method falsely made it a solar cell of 28% efficiency."}, "notes": ["If p, d or f levels of Po form a band edge, spin–orbit coupling mixes them, which can shrink the spread between polarisations.", "The onsets share the error of HSE06's gap. We have no test against measurement on compounds of Po or At, and in our tests on 56 of Tl, Pb or Bi, HSE06 without spin–orbit coupling missed the measured gap by 0.5 eV on average, and was usually too wide.", "The remaining notes are on the crystal's structure and ground state.", "Nearly all the compounds of Fr and Po from which the hull is built are copies of like elements' compounds, so a missing competing phase is likelier than usual.", "The ground state's two gaps alone don't show whether spin–orbit coupling has inverted the bands.", "Without spin–orbit coupling, the gap in r²SCAN+rVV10 of a compound of Pb, Bi or Po can be far wider than the real one, as it is in PbTe and Bi₂Te₃.", "With spin–orbit coupling a gap in r²SCAN+rVV10 is usually too narrow, unless the bands are inverted, so it needn't be nearer the real one than the gap without."], "caution": "Some of these results are doubtful; see the notes after them.", "values": {"refractive_index_at_long_wavelengths": 2.65, "electronic_permittivity": 7.04, "refractive_index_at_589_nm": 2.96, "refractive_index_at_589_nm_by_polarisation": {"across c": 3.01, "along c": 2.87}, "birefringence_at_long_wavelengths": 0.055, "birefringence_at_589_nm": 0.137, "abbe_number": null, "onset_of_direct_absorption_at_1_per_μm_eV": 1.41, "onset_above_band_gap_eV": 0.08, "onset_of_direct_absorption_at_10_per_μm_eV": 2.46, "direct_absorption_at_589_nm_per_μm": 5.1, "efficiency_of_an_ideal_solar_cell_0.5_μm_thick_by_direct_absorption_percent": 30.4}, "structure": {"cell": {"a": 4.593, "c": 15.978}, "sites": [["Fr", "2a", 0, 0, 0], ["Li", "2c", 0, 0.5, 0.25], ["Zn", "2d", 0, 0.5, 0.75], ["Po", "4e", 0, 0, 0.3521]], "relaxed_in": "r²SCAN+rVV10", "starting_structure": "a guess, made by putting other elements into another crystal's structure, with its cell estimated from like compounds, by learned potentials and a fit to DFT's volumes"}, "ground_state": {"method": "r²SCAN+rVV10", "program": "dft", "energy_above_hull_meV_per_atom": 0, "magnetic_order": "none"}, "notes_on_the_results": {"notes": ["Spin–orbit coupling takes much of HSE06's gap, so this spectrum, which lacks it, may be far from the real one.", "Every transition is moved up by 0.28 eV, which makes the least direct gap 1.34 eV, as in HSE06. That is also its band gap.", "The transition across r²SCAN+rVV10's least direct gap, at Γ, is allowed: its Kane energy 2|p|²/m is 4.91 eV, as a mean over polarisations (7.4 across c and 0.00 along c). That is summed over the 2 transitions within about 0.03 eV of the lowest. Another strong transition lies only 0.12 eV higher, and isn't counted.", "Some polarisation reaches 1 per μm at 1.38 eV, and at 1.47 eV all of them do, a spread of 0.09 eV. By axis, it is first reached at 1.38 eV across c and 1.47 eV along c.", "Up to 8 eV, the mean ε₂, smoothed by 0.1 eV, has peaks of 3.6 at 2.6 eV and 10 at 5.0 eV.", "Light of 589 nm lies above the direct gap, so the index there is the real part of a complex one, which we haven't tested and which can change fast with the wavelength. The mean index rises by 0.2762 from 656 to 486 nm, for an Abbe number of 7.1, which doesn't count, since the crystal absorbs at or near those wavelengths.", "Sunlight (AM1.5G) offers 35.1 mA/cm² above the band gap of 1.34 eV, of which a film 500 nm thick on a mirror, with no reflection at its front, absorbs 31.9. With only the radiative loss of a perfect absorber with that gap, a film's efficiency would be 30.4%.", "Spin–orbit coupling, which is left out, narrows the least direct gap by 0.85 eV, and may move the onsets by as much. The absorption at 589 nm could then be much stronger. A solar cell's efficiency could be far from this one.", "Spin–orbit coupling may invert these bands, which would make this spectrum's edge false."]}, "run_times": {"this_property": ["HSE06 single point with band energies (5 atoms, 147 k-points, bands at 2 k-points): 24 s on 16 vCPUs (AMD EPYC).", "r²SCAN+rVV10 single point with independent-particle optics, 2 runs (5 atoms, 100 k-points): 29 s (1 k-point for the optics, 9 empty bands) and 2.2 min (30 empty bands, k·p interpolation between the k-points) on 4 vCPUs (Intel Xeon).", "Together these used 17 vCPU-minutes."]}}